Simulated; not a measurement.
{"formula": "Y6GaSb2", "space_group": "P-62m", "property": "orbital make-up of the electronic states", "method": {"name": "r²SCAN+rVV10, with Löwdin's projections of the states", "program": "our DFT code", "known_error": "In our tests on 61 crystals, our DFT code and VASP agreed within 0.05 eV on a centre and 1 point on a share nine times in ten, but another choice of orbitals often changes a share by 10 to 60% of itself, and typically moves a centre by 0.1 eV, or by 0.3 for an early metal's d and 0.7 for a metal's p."}, "notes": ["Our DFT code projects the states on free atoms' orbitals, made orthogonal by Löwdin's method, and our own script averages over energy, so counts and shares are approximate.", "A shell's centre is the mean energy of the middle 80% of its filled states, over all its element's atoms, and its marks are the means around their 10% and 90% points. Its count includes its share of the bonds, so a formally empty shell has one too.", "Energies are from the Fermi level, and states are counted down to −17 eV. A shell may have gaps between its marks, so its centre is a mean and needn't be a level. Weight in a distant band can pull a mark far out, and the centre too.", "Densities of states are of both spins, and are converged to about 5%, except beside narrow peaks and in dips. Those at the Fermi level are averaged over about 0.1 eV, so beside a steep edge they take in its tail.", "The rest of the states lies in shells that aren't named, such as most elements' outer s, or in no orbital, as between the atoms. Most metals' empty p shells aren't projected on, so their neighbours' counts and shares take in part of that weight.", "The d shell of Y is wide enough to take in part of the neighbours' states, so its weight in the filled states and at the Fermi level can be too high.", "These states are calculated without spin–orbit coupling, which would split Sb 5p.", "The remaining notes are on the crystal's structure and ground state.", "r²SCAN+rVV10 can give a metal moments that are too large, or that the real one lacks, and can choose the wrong order."], "values": {"filled_shells": {"Y 4d": {"electrons_per_atom": 2.1, "centre_eV": -1.92, "lower_mark_eV": -5.5, "upper_mark_eV": -0.4}, "Ga 4s": {"electrons_per_atom": 1.1, "centre_eV": -6.5, "lower_mark_eV": -6.8, "upper_mark_eV": -4.9}, "Ga 4p": {"electrons_per_atom": 2.6, "centre_eV": -1.75, "lower_mark_eV": -3.1, "upper_mark_eV": -1.0}, "Sb 5s": {"electrons_per_atom": 1.5, "centre_eV": -10.09, "lower_mark_eV": -10.4, "upper_mark_eV": -9.2}, "Sb 5p": {"electrons_per_atom": 3.8, "centre_eV": -3.35, "lower_mark_eV": -4.5, "upper_mark_eV": -2.0}}, "states_at_the_fermi_level_per_eV_per_atom": 0.76, "mean_states_per_eV_per_atom_in_ranges_from_the_fermi_level": {"−1.5 to 0 eV": 0.62, "−0.3 to 0 eV": 0.38, "0 to 0.3 eV": 0.94, "0 to 1.5 eV": 0.88}, "shares_at_the_fermi_level_percent": {"Y 4d": 81, "Ga 4p": 3, "Sb 5p": 3, "Ga 4s": 1, "the rest": 12}, "states_at_the_fermi_level_per_eV_per_atom_of_its_element": {"Y 4d": 0.92, "Ga 4s": 0.036, "Ga 4p": 0.22, "Sb 5s": 0.007, "Sb 5p": 0.088}}, "structure": {"cell": {"a": 8.138, "c": 4.34}, "sites": [["Y", "3f", 0.408, 0, 0], ["Y", "3g", 0.7565, 0, 0.5], ["Ga", "1a", 0, 0, 0], ["Sb", "2d", "1/3", "2/3", 0.5]], "relaxed_in": "r²SCAN+rVV10", "starting_structure": "a calculated one from the Alexandria database"}, "ground_state": {"method": "r²SCAN+rVV10", "program": "our DFT code", "energy_above_hull_meV_per_atom": 0, "magnetic_order": "ferromagnetic"}, "notes_on_the_results": {"notes": ["Within 1.5 eV of the Fermi level the density of states, per eV and atom and averaged over about 0.1 eV, is highest (1.07) at +0.95 eV. Within 1.5 eV of the Fermi level it is lowest (0.30) at −0.35 eV."]}, "run_times": {"this_property": ["Our DFT code, r²SCAN+rVV10 single point with density of states (9 atoms, 200 k-points, 1,500-point k-mesh for the density of states, spin-polarised): 73 s on 16 vCPUs (AMD EPYC)."]}}